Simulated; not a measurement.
{"formula": "Ti3Se4", "space_group": "C2/m", "property": "dilute substitutional solute", "of": {"solute": "Al"}, "method": {"name": "r²SCAN supercell, relaxed in a fixed cell and corrected for its strain", "program": "dft", "known_error": "In pure non-magnetic metals, plain r²SCAN missed 22 measured heats of solution by 0.13 eV on average and up to 0.5, 32 changes of volume by 0.6 Å³ and up to 3.8, with transition metals' the worst, and 18 bindings with a vacancy by 0.07 eV and up to 0.2, and all three heats at saturation were 0.3 to 0.7 eV too high; no compound was checked; no magnet was checked in this functional."}, "notes": ["One atom of Al took the place of one of Ti or Se in an antiferromagnetic supercell of 70 atoms that repeats every 11.4 Å, and the atoms were relaxed in the fixed cell. Each of four unlike sites was calculated.", "An element's sites are numbered in the order in which the structure lists them.", "The remaining notes are on the crystal's structure and ground state.", "A real form can lie above another if it is made at high pressure or temperature. DFT can also misrank two forms, as r²SCAN puts rutile above anatase, and hcp Co above bcc.", "Without a U, r²SCAN can turn an insulating sulfide or selenide with moments into a metal, as r²SCAN did GaV₄S₈ in our tests, though most such metals had no gap in HSE06 either.", "r²SCAN can give a metal moments that are too large, or that the real one lacks, and can choose the wrong order."], "caution": "The crystal's structure or ground state is in some doubt; see the notes after the results.", "values": {"replaces": "Ti", "site": ["Ti", "2a", 0, 0, 0], "heat_of_solution_from_its_element_eV": 0.0, "chemical_potential_of_the_replaced_atom_for_that_heat_from_its_element_eV": -1.29, "heat_of_solution_at_saturation_eV": 0.39, "change_of_volume_Å3_per_solute_atom": -0.8}, "structure": {"cell": {"a": 13.638, "b": 3.614, "c": 6.459, "beta": 117.57}, "sites": [["Ti", "2a", 0, 0, 0], ["Ti", "4i", 0.2523, 0, 0.2944], ["Se", "4i", 0.1133, 0, 0.4523], ["Se", "4i", 0.3656, 0, 0.0292]], "relaxed_in": "r²SCAN", "starting_structure": "a calculated one from the Materials Project"}, "ground_state": {"method": "r²SCAN", "program": "dft", "energy_above_hull_meV_per_atom": 10, "magnetic_order": "antiferromagnetic", "kind_of_order_is_decided_in_this_method": false}, "notes_on_the_results": {"notes": ["Its heat of solution on Ti1 is 0.00 eV, counted from fcc Al (space group Fm-3m). That is for the growth of the host that favours the solute most, with a chemical potential, counted from the element at 0 K, of −1.29 eV for Ti, in equilibrium with solid Ti₂Se₃ from OQMD. The heat would be 0.14 eV on Ti2, 1.72 eV on Se2 and 1.88 eV on Se1, in the growth that favours each. So those differences needn't be site preferences. The Al prefers the site of Ti1 to that of Se2 by 2.12 eV where the host is grown poorest in Ti, and the site of Ti1 to that of Se2 by 1.18 eV where it is poorest in Se. At saturation the heat on Ti1 is 0.39 eV, with chemical potentials, counted from the elements at 0 K, of −0.21 eV for Al and −1.12 eV for Ti, in equilibrium with solid Al₂Se₃ from the Materials Project and solid TiAl₃. The higher the heat at saturation, the less dissolves.", "With the Al on Ti1, relaxing moves the nearest atoms: 6 Se by 0.04 Å inwards; 2 Ti by 0.02 Å outwards. The Al stays on the site, and as nearest neighbours has 6 Se at 2.56 to 2.60 Å and 2 Ti at 3.09 Å. By the cell's stress and the host's bulk modulus, each atom of Al would shrink the crystal by 0.8 Å³, or 4% of a mean atom's volume. The Al itself has next to no moment. The cell has a net moment of 1.64 μB.", "On Ti2 the Al would change the volume by +1.4 Å³, and has 6 Se at 2.50 to 2.66 Å. On Se2 it would change the volume by −4.6 Å³, and has 5 Ti at 2.65 to 2.76 Å. On Se1 it would change the volume by −4.8 Å³, and has 4 Ti at 2.63 to 2.79 Å and 1 Se at 2.76 Å.", "No site between the atoms was calculated. Each cell was relaxed again after the Al had been pushed 0.3 Å off its place, so that no symmetry could hold it. That gained no more than 0.02 eV. A lower form may still have been missed. Zero-point motion and the entropy of vibrations are left out.", "The remaining notes are on the crystal's structure and ground state.", "The crystal lies 10 meV per atom above another structure of this formula, one from the Materials Project in space group P6_3/m.", "The magnetic order is undecided, since the lowest states are too close to rank with confidence."]}, "run_times": {"this_property": ["Choice of a supercell: 2 s on 16 vCPUs (AMD EPYC).", "r²SCAN single point (14 atoms, 625 k-points, spin-polarised): 43 s on 16 vCPUs (AMD EPYC).", "r²SCAN single point, 9 runs (spin-polarised): from 35 s (14 atoms, 625 k-points) to 16 min (70 atoms, 5×5×5 k-mesh) on 16 vCPUs (AMD EPYC), summing to 83 min.", "r²SCAN relaxation in a fixed cell, 12 runs (70 atoms, 18 k-points, spin-polarised): from 2.1 min (5 steps) to 19 min (7 steps) on 16 vCPUs (AMD EPYC), summing to 78 min.", "Together these used 43 vCPU-hours.", "Its runs, timed or not, include those on the perfect crystal, but not any shared ones behind its elements' energies and its competing phases."]}}